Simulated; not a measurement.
{"material": "amorphous SiO₂/largely crystalline HfO₂ with an oxide layer of 75% Zr and 25% Hg", "family": "dipole layers between amorphous silica and largely crystalline hafnia", "design": {"dopant": "Zr", "codopant": "Hg", "share": 25}, "added_cations_1e14_per_cm2": {"Hg": 1.81, "Zr": 5.44}, "method": "Learned potentials made this structure. NEP89 quenched the two films, and PET-MAD relaxed them, and then, with every mass set to 25 u, melted the middle of the stack at 5000 K, held it at 3200 K for 4.5 ps, cooled it to 1400 K in 9 ps and then to 100 K, and relaxed it. r²SCAN at 500 eV (PAW, Γ point, dipole correction) then relaxed it for up to 12 steps, towards 0.12 eV/Å. Atoms tagged 0 stayed where the potentials put them, and those tagged 2 moved as one body. The undoped stacks' and crystalline oxides' values were calculated beforehand in the DFT code, with the same PAW files. A threshold shift is the vacuum step of a blank, which is the same stack with a layer of HfO₂, less this stack's.", "check_against_measurements": "This method missed its check: for six elements, differences between mean shifts were 0.32 V off, where 0.25 was allowed and predicting no change gives 0.44. That supports a large change's direction, and not its size. The other quantities are unchecked. No measured shift was compared for Hg. No measured shift was compared for Zr.", "limits": "There is no silicon channel, gate metal or fixed charge, and the layer was put at the interface by hand. The potentials have no explicit long-range electrostatics. PET-MAD's energies favour large dipoles more than r²SCAN's do, so it probably exaggerates differences between layers. The slab's free faces can set its gap. The melt's height is fixed by an assumed volume for each oxide, which the added thickness mostly repeats.", "note": "This is one small glass. Its step scatters from glass to glass by 0.6 to 1.2 V, depending on the layer, so only the mean of many is a prediction. A state's shares are as the DFT code divides it among the atoms, and another division would give other shares.", "zero_of_the_shifts": "The blank only adds HfO₂ to HfO₂, which should shift nothing, yet its vacuum step lies 0.26 ± 0.05 V from that of the stack with no layer, for an unknown cause. So the zero of these shifts is unsure by about that much, and those from the blank were mostly more negative than the measured ones.", "threshold_shift_of_all_cells_V": {"mean": -0.465, "standard_error": 0.078, "cells": 104, "mean_from_the_stack_with_no_layer": -0.166}, "r2SCAN": {"vacuum_step_hafnia_less_silica_eV": -1.928, "slab_gap_eV": 3.362, "highest_filled_state_shares": {"O": 0.83, "Si": 0.01, "Hf": 0.01, "Zr": 0.03, "Hg": 0.12}, "lowest_empty_state_shares": {"O": 0.45, "Si": 0.02, "Hf": 0.08, "Zr": 0.1, "Hg": 0.36}, "threshold_shift_V": 0.699, "largest_force_left_eV_per_angstrom": 0.492, "dopants": {"Hg": {"effective_coordination_number": 2.56, "oxygen_bond_angstrom": 2.126, "share_of_its_oxygens_on_Si": 0.2, "share_of_its_oxygens_on_Hf": 0.4}, "Zr": {"effective_coordination_number": 5.16, "oxygen_bond_angstrom": 2.088, "share_of_its_oxygens_on_Si": 0.22, "share_of_its_oxygens_on_Hf": 0.63}}, "Si_O_Si_bridges": 44, "oxygens_on_one_Si": 8, "O_O_bonds": 0}, "structure_from_the_learned_potentials": {"cell_angstrom": [10.5, 10.5, 29.0], "elements": "O Si O O Si Si O O O O O Si O Si O Si O O Si O O O O Si Si O Si O Si O Si O O O Si Si O O Si O O O Si O Si O Si Si Si O O O Si Si O O O Si O O O O O O O Si O O O O O O O O O Hf Hf O O O O O O O O Hf O O O O O O O Hf O O O O O O Hf Hf O O O O Hf O Hf Hf O O O Hf Hf O O O O Hf O O O Hf O Hf O O O Hf Hf Hf O Hf O Hf O Hf Hf Hf Hf O O Hf Zr O O O Hg O O Zr Zr O O Hg O O O Zr Zr O Zr O O O", "tags": "1000001100100110001011011011110010101011100100010011000011100010000010102122111222221221122212122111122111111221111212211121222222222211112211111111111111111111111111", "positions_angstrom": [[8.382, 9.482, 9.506], [5.124, 1.172, 6.109], [5.323, 3.706, 8.447], [8.865, 1.651, 5.812], [7.66, 2.62, 6.33], [10.136, 1.412, 6.782], [6.293, 8.797, 16.392], [1.658, 9.825, 10.338], [8.237, 4.099, 6.078], [4.528, 6.225, 8.453], [0.229, 8.497, 12.126], [8.641, 9.618, 7.938], [7.549, 8.554, 5.087], [5.424, 0.665, 10.994], [2.994, 2.62, 11.925], [0.167, 6.698, 8.473], [8.772, 8.165, 7.236], [3.753, 8.69, 8.914], [2.94, 10.053, 9.348], [9.89, 0.076, 7.66], [9.849, 4.322, 10.03], [5.245, 1.194, 12.51], [0.75, 8.021, 7.676], [9.729, 7.419, 11.444], [0.999, 9.923, 11.853], [2.434, 0.303, 7.972], [7.264, 8.734, 10.418], [8.173, 7.897, 11.453], [2.303, 3.538, 10.816], [3.306, 4.304, 9.82], [5.025, 7.752, 8.497], [9.002, 6.321, 5.268], [6.182, 1.809, 10.153], [10.246, 2.674, 7.81], [9.289, 1.74, 11.859], [6.013, 2.256, 8.644], [10.393, 0.584, 12.106], [3.163, 4.462, 7.049], [10.254, 2.849, 9.428], [1.412, 4.658, 11.605], [6.313, 9.831, 11.095], [3.552, 1.296, 5.728], [1.809, 5.321, 6.747], [3.28, 2.606, 14.928], [9.44, 5.14, 6.296], [1.423, 5.681, 8.3], [2.34, 0.419, 6.363], [10.296, 4.566, 11.599], [8.935, 7.883, 5.628], [7.305, 10.165, 7.214], [1.292, 2.606, 9.918], [3.027, 8.796, 16.6], [4.047, 4.688, 8.441], [1.264, 8.144, 6.127], [5.156, 1.198, 7.746], [0.493, 4.634, 6.027], [6.271, 7.814, 9.535], [6.713, 8.073, 14.902], [9.24, 1.85, 10.219], [9.471, 5.82, 7.774], [0.996, 1.225, 5.957], [10.416, 8.448, 5.224], [9.729, 5.964, 12.18], [2.024, 6.709, 5.881], [6.22, 2.295, 5.618], [6.49, 9.203, 6.166], [7.465, 2.416, 7.935], [5.609, 8.139, 7.021], [10.264, 7.178, 9.931], [2.268, 9.375, 5.84], [3.999, 0.393, 10.265], [5.518, 10.246, 5.431], [4.428, 5.02, 23.863], [3.045, 8.731, 19.452], [6.912, 10.268, 22.096], [8.387, 3.269, 23.482], [9.435, 6.814, 19.754], [5.751, 6.744, 18.326], [2.98, 1.548, 19.985], [1.662, 3.265, 22.097], [4.43, 8.517, 23.86], [6.909, 3.27, 22.1], [9.634, 3.277, 21.895], [4.43, 1.518, 23.86], [8.284, 1.42, 20.019], [5.797, 5.02, 22.39], [4.387, 10.271, 21.903], [3.4, 0.865, 17.561], [5.338, 4.608, 16.445], [1.662, 6.765, 22.099], [1.988, 1.513, 23.91], [9.682, 1.521, 23.849], [0.646, 10.272, 18.31], [0.549, 5.016, 22.382], [8.495, 0.567, 15.195], [7.242, 8.52, 23.911], [1.987, 5.013, 23.912], [0.309, 1.509, 20.17], [0.427, 5.373, 15.529], [8.102, 3.028, 18.102], [1.6, 1.642, 18.426], [0.552, 8.515, 22.379], [4.384, 6.771, 21.904], [5.449, 5.025, 20.262], [8.323, 7.121, 17.966], [0.349, 6.604, 18.163], [6.872, 1.491, 18.527], [2.967, 5.025, 20.12], [6.852, 8.455, 18.52], [0.552, 1.515, 22.379], [7.243, 1.518, 23.91], [6.807, 9.277, 13.816], [9.813, 3.226, 12.415], [9.58, 10.233, 19.806], [4.214, 3.33, 19.865], [1.988, 8.517, 23.91], [5.635, 10.193, 18.394], [6.911, 6.768, 22.1], [1.665, 10.266, 22.094], [1.605, 5.012, 18.684], [8.287, 5.059, 19.64], [5.504, 8.466, 20.241], [9.681, 5.021, 23.856], [9.341, 3.26, 19.744], [9.682, 8.517, 23.851], [8.388, 6.767, 23.483], [4.382, 3.274, 21.905], [9.635, 6.77, 21.894], [7.24, 5.018, 23.913], [3.133, 3.264, 23.489], [8.388, 10.267, 23.48], [5.799, 1.518, 22.388], [9.638, 10.269, 21.894], [3.134, 10.265, 23.486], [0.285, 8.456, 20.162], [4.565, 10.08, 16.484], [5.564, 1.498, 20.254], [4.294, 6.718, 19.755], [3.134, 6.765, 23.489], [5.8, 8.519, 22.388], [4.169, 10.362, 19.847], [5.503, 7.077, 14.546], [0.271, 5.089, 20.263], [9.787, 10.42, 16.454], [3.362, 1.316, 13.378], [2.924, 3.431, 18.035], [0.059, 8.567, 16.407], [7.916, 1.41, 12.608], [0.398, 3.385, 15.656], [0.398, 3.35, 18.394], [5.96, 1.462, 16.395], [6.802, 0.654, 14.113], [4.423, 2.884, 16.529], [4.608, 0.166, 14.648], [8.214, 5.057, 16.414], [4.201, 6.614, 16.1], [8.399, 10.323, 17.983], [8.241, 8.591, 20.005], [0.6, 1.48, 16.42], [1.624, 8.344, 17.954], [9.493, 6.599, 16.212], [2.95, 6.5, 18.015], [6.99, 4.894, 17.858], [2.145, 10.291, 12.936], [8.219, 7.519, 15.021], [5.598, 3.133, 18.414]]}, "structure_after_r2SCAN": {"cell_angstrom": [10.5, 10.5, 29.0], "elements": "O Si O O Si Si O O O O O Si O Si O Si O O Si O O O O Si Si O Si O Si O Si O O O Si Si O O Si O O O Si O Si O Si Si Si O O O Si Si O O O Si O O O O O O O Si O O O O O O O O O Hf Hf O O O O O O O O Hf O O O O O O O Hf O O O O O O Hf Hf O O O O Hf O Hf Hf O O O Hf Hf O O O O Hf O O O Hf O Hf O O O Hf Hf Hf O Hf O Hf O Hf Hf Hf Hf O O Hf Zr O O O Hg O O Zr Zr O O Hg O O O Zr Zr O Zr O O O", "tags": "1000001100100110001011011011110010101011100100010011000011100010000010102122111222221221122212122111122111111221111212211121222222222211112211111111111111111111111111", "positions_angstrom": [[8.41, 9.445, 9.508], [5.124, 1.172, 6.109], [5.323, 3.706, 8.447], [8.865, 1.651, 5.812], [7.66, 2.62, 6.33], [10.136, 1.412, 6.782], [6.31, 7.988, 16.169], [1.642, 9.77, 10.295], [8.237, 4.099, 6.078], [4.528, 6.225, 8.453], [0.198, 8.451, 12.118], [8.641, 9.618, 7.938], [7.549, 8.554, 5.087], [5.439, 0.614, 10.98], [3.026, 2.558, 11.858], [0.167, 6.698, 8.473], [8.772, 8.165, 7.236], [3.753, 8.69, 8.914], [2.934, 10.037, 9.336], [9.89, 0.076, 7.66], [9.842, 4.269, 10.048], [5.245, 1.018, 12.536], [0.75, 8.021, 7.676], [9.717, 7.35, 11.445], [1.009, 9.838, 11.809], [2.434, 0.303, 7.972], [7.286, 8.69, 10.398], [8.16, 7.83, 11.448], [2.31, 3.511, 10.792], [3.301, 4.314, 9.821], [5.025, 7.752, 8.497], [9.002, 6.321, 5.268], [6.158, 1.797, 10.16], [10.246, 2.674, 7.81], [9.321, 1.658, 11.83], [6.013, 2.256, 8.644], [10.484, 0.562, 12.083], [3.163, 4.462, 7.049], [10.262, 2.814, 9.424], [1.406, 4.583, 11.624], [6.365, 9.804, 11.087], [3.552, 1.296, 5.728], [1.809, 5.321, 6.747], [3.133, 2.421, 14.839], [9.44, 5.14, 6.296], [1.423, 5.681, 8.3], [2.34, 0.419, 6.363], [10.292, 4.494, 11.615], [8.935, 7.883, 5.628], [7.305, 10.165, 7.214], [1.306, 2.581, 9.893], [3.159, 8.151, 16.236], [4.047, 4.688, 8.441], [1.264, 8.144, 6.127], [5.156, 1.198, 7.746], [0.493, 4.634, 6.027], [6.273, 7.797, 9.525], [6.707, 7.454, 14.618], [9.27, 1.779, 10.196], [9.471, 5.82, 7.774], [0.996, 1.225, 5.957], [10.416, 8.448, 5.224], [9.736, 5.901, 12.19], [2.024, 6.709, 5.881], [6.22, 2.295, 5.618], [6.49, 9.203, 6.166], [7.465, 2.416, 7.935], [5.609, 8.139, 7.021], [10.256, 7.139, 9.938], [2.268, 9.375, 5.84], [3.997, 0.348, 10.285], [5.518, 10.246, 5.431], [4.56, 4.288, 23.518], [3.22, 7.961, 19.093], [7.045, 9.536, 21.75], [8.52, 2.537, 23.137], [9.59, 6.097, 19.39], [5.907, 5.958, 17.998], [3.09, 0.839, 19.73], [1.795, 2.534, 21.752], [4.563, 7.786, 23.515], [7.042, 2.538, 21.755], [9.767, 2.545, 21.55], [4.563, 0.787, 23.515], [8.446, 0.7, 19.694], [5.93, 4.288, 22.045], [4.52, 9.539, 21.558], [3.604, 0.084, 17.412], [5.558, 3.758, 16.011], [1.795, 6.034, 21.754], [2.12, 0.782, 23.565], [9.815, 0.789, 23.504], [0.818, 9.548, 17.977], [0.682, 4.284, 22.037], [8.68, -0.276, 14.775], [7.374, 7.788, 23.566], [2.12, 4.281, 23.567], [0.449, 0.786, 19.833], [0.433, 4.719, 15.123], [8.256, 2.325, 17.782], [1.733, 0.924, 18.14], [0.685, 7.783, 22.034], [4.516, 6.039, 21.559], [5.594, 4.275, 19.924], [8.496, 6.458, 17.611], [0.511, 5.876, 17.805], [7.043, 0.757, 18.209], [3.108, 4.328, 19.762], [6.975, 7.704, 18.207], [0.685, 0.783, 22.034], [7.376, 0.786, 23.565], [6.465, 8.855, 13.812], [9.8, 3.142, 12.404], [9.723, 9.501, 19.454], [4.347, 2.602, 19.53], [2.12, 7.785, 23.565], [5.787, 9.471, 18.055], [7.044, 6.036, 21.755], [1.798, 9.534, 21.749], [1.751, 4.287, 18.327], [8.441, 4.359, 19.28], [5.659, 7.712, 19.9], [9.813, 4.289, 23.511], [9.484, 2.562, 19.413], [9.815, 7.785, 23.506], [8.521, 6.035, 23.138], [4.515, 2.542, 21.56], [9.768, 6.038, 21.55], [7.373, 4.286, 23.568], [3.266, 2.533, 23.144], [8.521, 9.535, 23.135], [5.932, 0.786, 22.043], [9.771, 9.537, 21.55], [3.267, 9.533, 23.141], [0.448, 7.726, 19.797], [4.691, 9.377, 16.165], [5.692, 0.762, 19.916], [4.439, 5.992, 19.405], [3.267, 6.033, 23.144], [5.933, 7.787, 22.043], [4.282, 9.664, 19.482], [5.597, 6.363, 14.212], [0.421, 4.369, 19.918], [9.957, 9.717, 16.109], [3.323, 1.208, 13.265], [3.073, 2.671, 17.737], [0.201, 7.862, 16.072], [7.972, 1.247, 12.581], [0.491, 2.738, 15.356], [0.54, 2.635, 18.07], [6.379, 0.783, 16.102], [6.924, 0.256, 14.004], [4.564, 2.087, 16.203], [4.49, 0.21, 14.761], [8.326, 4.389, 16.056], [4.332, 5.785, 15.736], [8.574, 9.626, 17.632], [8.395, 7.879, 19.675], [0.718, 0.812, 16.118], [1.762, 7.618, 17.593], [9.548, 5.973, 15.798], [3.106, 5.754, 17.6], [7.114, 4.13, 17.494], [2.184, 10.122, 12.88], [8.245, 6.982, 14.651], [5.72, 2.382, 18.068]]}, "run_times": ["melt and quench of 2 cells with the learned potential PET-MAD, 64 runs (166 atoms): 2,075 to 6,027 s each on 4 vCPUs (AMD EPYC, Intel Xeon).", "r²SCAN relaxation, 120 runs (166 atoms): 161 to 1,134 s each on 16 vCPUs (AMD EPYC, Intel Xeon).", "HSE06 single point, 3 runs (166 atoms): 475 to 554 s each on 16 vCPUs (AMD EPYC)."]}